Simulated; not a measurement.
{"formula": "Sr2ZnWO6", "space_group": "I4/m", "property": "phonon spectrum", "method": {"name": "harmonic phonons by finite displacements in r²SCAN", "program": "Our DFT code for the forces and phonopy 4.13 for the interpolation, with our own scripts for the force constants and sums", "known_error": "In our tests of r²SCAN, 11 of 136 crystals with a measured structure had an imaginary mode, and in 7 crystals whose lowest mode was at 20i to 73i cm⁻¹, VASP's lay within 9 cm⁻¹ of it."}, "notes": ["The LO–TO splitting is from Born charges and ε∞ found by perturbation theory in our DFT code with r²SCAN.", "The zone's boundary is listed only where a wave doubles the cell.", "A negative frequency is an imaginary one.", "Wavevectors q are in the reciprocal axes of the conventional cell.", "The values leave out spin–orbit coupling.", "The remaining notes are on the crystal's structure and ground state.", "In a wide-gap oxide of Ti, V, Nb, Ta, Mo or W, the gap in r²SCAN is typically 0 to 15% below the measured edge of absorption, by our tests."], "caution": "Some of these results are doubtful; see the notes after them.", "values": {"has_imaginary_modes": true, "most_imaginary_frequency_cm-1": -18, "most_imaginary_at": "q = (1/4, 1/4, 0)", "highest_frequency_cm-1": 846, "optical_frequencies_at_gamma_cm-1": [15, 15, 127, 127, 139, 139, 145, 154, 177, 177, 180, 186, 243, 243, 267, 297, 297, 298, 441, 441, 445, 575, 576, 612, 612, 614, 846], "frequencies_at_zone_boundary_cm-1": {"q = (1/2, 1/2, 0)": [11, 80, 88, 95, 104, 120, 125, 127, 138, 160, 185, 194, 196, 235, 237, 251, 258, 281, 369, 374, 394, 398, 430, 469, 579, 605, 607, 622, 745, 822], "q = (1/2, 0, 1/2)": [61, 79, 88, 95, 102, 111, 131, 152, 153, 169, 172, 184, 195, 216, 219, 219, 256, 285, 331, 343, 414, 420, 434, 466, 528, 534, 638, 641, 775, 830], "q = (0, 0, 1)": [77, 77, 95, 95, 99, 118, 118, 125, 132, 186, 186, 188, 208, 231, 231, 245, 245, 286, 361, 361, 395, 395, 442, 467, 586, 604, 604, 616, 747, 820]}, "dispersion_cm-1": {"(ζ, 0, 0)": {"ζ = 0": [0, 0, 0, 15, 15, 127, 139, 139, 143, 145, 154, 177, 180, 186, 232, 243, 243, 267, 297, 298, 430, 441, 441, 445, 575, 576, 612, 614, 751, 846], "ζ = 1/12*": [-23, 13, 28, 30, 40, 127, 137, 138, 141, 144, 153, 178, 181, 189, 231, 243, 246, 267, 297, 300, 430, 441, 442, 444, 572, 574, 614, 615, 752, 845], "ζ = 1/2*": [67, 69, 94, 101, 105, 113, 127, 139, 151, 161, 164, 183, 207, 210, 219, 242, 285, 285, 317, 337, 397, 421, 451, 456, 533, 567, 607, 639, 776, 828], "ζ = 1": [77, 77, 95, 95, 99, 118, 118, 125, 132, 186, 186, 188, 208, 231, 231, 245, 245, 286, 361, 361, 395, 395, 442, 467, 586, 604, 604, 616, 747, 820]}, "(ζ, ζ, 0)": {"ζ = 0": [0, 0, 0, 15, 15, 127, 139, 139, 143, 145, 154, 177, 180, 186, 232, 243, 243, 267, 297, 298, 430, 441, 441, 445, 575, 576, 612, 614, 751, 846], "ζ = 5/24*": [-37, 55, 69, 94, 103, 120, 126, 134, 141, 150, 152, 184, 193, 201, 210, 250, 260, 271, 315, 316, 431, 432, 434, 452, 570, 578, 608, 610, 759, 840], "ζ = 1/4": [-18, 62, 70, 106, 108, 120, 122, 131, 148, 154, 158, 181, 191, 193, 214, 251, 265, 271, 329, 330, 424, 426, 431, 456, 577, 591, 610, 615, 749, 836], "ζ = 1/2": [11, 80, 88, 95, 104, 120, 125, 127, 138, 160, 185, 194, 196, 235, 237, 251, 258, 281, 369, 374, 394, 398, 430, 469, 579, 605, 607, 622, 745, 822]}, "(0, 0, ζ)": {"ζ = 0": [0, 0, 0, 15, 15, 127, 127, 139, 139, 145, 156, 177, 177, 186, 230, 243, 243, 267, 297, 297, 441, 441, 445, 448, 575, 576, 612, 612, 749, 846], "ζ = 1/12*": [-12, -12, 21, 32, 32, 126, 126, 138, 138, 145, 156, 178, 178, 186, 229, 244, 244, 267, 297, 297, 441, 441, 445, 448, 575, 576, 612, 612, 749, 846], "ζ = 1/2*": [59, 59, 100, 100, 109, 124, 125, 125, 147, 147, 160, 182, 192, 192, 199, 254, 254, 276, 320, 320, 425, 425, 445, 456, 581, 588, 609, 609, 747, 840], "ζ = 1": [77, 77, 95, 95, 99, 118, 118, 125, 132, 186, 186, 188, 208, 231, 231, 245, 245, 286, 361, 361, 395, 395, 442, 467, 586, 604, 604, 616, 747, 820]}}, "density_of_states": {"bin_width_cm-1": 50, "percent_of_modes": [1, 12, 16, 13, 10, 8, 5, 3, 8, 4, 3, 4, 7, 0, 0, 3, 3], "percent_imaginary": 0.2}, "mean_frequency_cm-1": null, "zero_point_energy_meV_per_atom": null, "vibrational_entropy_J_per_K_mol_atoms": null, "isochoric_heat_capacity_J_per_K_mol_atoms": null}, "measured": ["Measured on Sr2ZnWO6 (P21/c): highest zone-centre phonon 855 cm⁻¹ (powder, Raman)."], "structure": {"cell": {"a": 5.575, "c": 8.031}, "sites": [["Sr", "4d", 0, 0.5, 0.25], ["Zn", "2a", 0, 0, 0], ["W", "2b", 0, 0, 0.5], ["O", "4e", 0, 0, 0.2609], ["O", "8h", 0.2187, 0.3024, 0]], "relaxed_in": "r²SCAN", "starting_structure": "a calculated one from the Materials Project"}, "ground_state": {"method": "r²SCAN", "program": "our DFT code", "energy_above_hull_meV_per_atom": 0, "magnetic_order": "none"}, "notes_on_the_results": {"notes": ["The force constants are from frozen waves at 4 distinct wavevectors, on a superlattice that is at least 11 Å across. One more wave was calculated, where the interpolation was imaginary.", "There are imaginary modes at 1 of the 5 wavevectors that were calculated. The lowest calculated mode is 18i cm⁻¹ at q = (1/4, 1/4, 0). It has 73% of its kinetic energy on O and 22% on Sr. O moves furthest. So the crystal would probably distort at 0 K, unless zero-point motion prevents it. Heat can make such a structure stable, which harmonic phonons can't show. The interpolation between the waves goes down to 37i cm⁻¹, which may be its own error.", "At q = (1/4, 1/4, 0) it gave 36i, and a frozen wave 18i.", "The optical frequencies at Γ are without the shift of the longitudinal modes, which takes none above the highest.", "The sums over the modes don't count as values, since they need every mode to be real. With every imaginary mode, which is 0.2% of all, taken as a real one of the same size, the sums over the zone give a mean frequency of 308 cm⁻¹, a zero-point energy of 57.3 meV per atom, and at 298 K an entropy of 24.1 and a heat capacity of 20.1 J/(K·mol of atoms). The lowest gap in the spectrum runs from 469 to 528 cm⁻¹.", "The dispersion's lines are in the reciprocal axes of the conventional cell, and run from Γ up to the wave that doubles the primitive cell. A point with * is interpolated, which is least sure for the lowest branches, and can make a real mode imaginary. At ζ = 0 the longitudinal modes have their shift for that direction. A mode with * that lies below the lowest calculated one may be the interpolation's own error. Here the interpolation may well make the lowest modes too soft."]}, "run_times": {"this_property": ["Our DFT code, r²SCAN single point, 13 runs (10 atoms, 128 k-points): 9 to 27 s each on 4 vCPUs (AMD EPYC), summing to 3.9 min.", "Our DFT code, r²SCAN single point, 43 runs: from 7 s (20 atoms, 64 k-points) to 40 s (40 atoms, 32 k-points) on 16 vCPUs (AMD EPYC), summing to 9.8 min.", "Our DFT code, r²SCAN DFPT permittivity and Born charges with their ground state (10 atoms, 4×4×4 k-mesh, further k-points of its own for the field's response): 22 s on 4 vCPUs (AMD EPYC).", "phonopy, phonon spectrum and thermal properties from given force constants (10 atoms): 4 s on 4 vCPUs (Intel Xeon).", "phonopy, phonon density of states from given force constants (10 atoms): 3 s on 4 vCPUs (Intel Xeon).", "phonopy, phonon dispersion from given force constants (10 atoms): 2 s on 4 vCPUs (Intel Xeon).", "Together these used 2.9 vCPU-hours."]}}